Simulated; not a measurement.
{"formula": "La2Ni6Al", "space_group": "P-3m1", "property": "electric field gradients and quadrupole couplings", "method": {"name": "r²SCAN", "program": "our DFT code", "known_error": "In our tests on 74 crystals, 83 quadrupole couplings of various elements lay typically 10% from the measured ones, and within 25% four times in five, though small ones can be far off."}, "notes": ["The gradients are for atoms at rest. Vzz is the tensor's principal value of largest size. A coupling is the size of eQVzz/h, for the isotope's tabulated quadrupole moment Q (Stone, IAEA, INDC(NDS)-0833, 2021).", "The gradient at Ni is less sure than the known error says. In our repeats of gradients over 0.3 × 10²¹ V/m² that passed our other checks, our DFT code's and VASP's sizes differed by over a quarter at 17 of 48 sites of Ni and 12 of 44 of Ir, against 4% of all others."], "caution": "Some of these results are doubtful; see the notes after them.", "structure": {"cell": {"a": 5.303, "c": 5.782}, "sites": [["La", "2d", "1/3", "2/3", 0.1966], ["Ni", "6i", 0.1675, 0.8325, 0.671], ["Al", "1a", 0, 0, 0]], "relaxed_in": "r²SCAN", "starting_structure": "a guess, made by putting other elements into a known structure and scaling its cell"}, "values": {"sites": {"La": {"Vzz_1e21_V_per_m2": -9.24, "asymmetry": 0.0, "isotope": "139La", "quadrupole_coupling_size_MHz": 46.0, "highest_NQR_line_MHz": 9.87}, "Ni": {"Vzz_1e21_V_per_m2": -4.46, "asymmetry": 0.75, "isotope": "61Ni", "quadrupole_coupling_size_MHz": 17.5, "highest_NQR_line_MHz": 9.52}, "Al": {"Vzz_1e21_V_per_m2": -2.11, "asymmetry": 0.0, "Vzz_axis": "along c", "isotope": "27Al", "quadrupole_coupling_size_MHz": 7.49, "highest_NQR_line_MHz": 2.25}}}, "ground_state": {"method": "r²SCAN", "program": "our DFT code", "energy_above_hull_meV_per_atom": 104, "magnetic_order": "none"}, "notes_on_the_results": {"notes": ["By Löwdin's projections, Al's p orbital along the axis of Vzz holds 0.88 electrons, and the two across it 0.75 each on average. These counts move charge from anions to cations, so they compare only between sites with like neighbours, and to about 0.03 electron. In our tests an imbalance of under 0.2 electron followed the gradient poorly.", "At La and Ni, a coarser mesh of k-points may change the gradient by up to a quarter, or by 0.04 × 10²¹ V/m² where it is small."]}, "run_times": {"this_property": ["Our DFT code, r²SCAN single point with electric field gradients, 2 runs (9 atoms): 9 s (1,617 k-points) and 20 s (3,402 k-points) on 16 vCPUs (AMD EPYC).", "Our DFT code, r²SCAN single point (9 atoms, 900 k-points): 35 s on 4 vCPUs (AMD EPYC).", "Together these used 10 vCPU-minutes."]}}